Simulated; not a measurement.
{"material": "amorphous SiO₂/largely crystalline HfO₂ with an oxide layer of 75% Sn and 25% Ti", "family": "dipole layers between amorphous silica and largely crystalline hafnia", "design": {"dopant": "Ti", "codopant": "Sn", "share": 75}, "added_cations_1e14_per_cm2": {"Sn": 5.44, "Ti": 1.81}, "method": "Learned potentials made this structure. NEP89 quenched the two films, and PET-MAD relaxed them, and then, with every mass set to 25 u, melted the middle of the stack at 5000 K, held it at 3200 K for 4.5 ps, cooled it to 1400 K in 9 ps and then to 100 K, and relaxed it. r²SCAN at 500 eV (PAW, Γ point, dipole correction) then relaxed it for up to 12 steps, towards 0.12 eV/Å. Atoms tagged 0 stayed where the potentials put them, and those tagged 2 moved as one body. The undoped stacks' and crystalline oxides' values were calculated beforehand in the DFT code, with the same PAW files. A threshold shift is the vacuum step of a blank, which is the same stack with a layer of HfO₂, less this stack's.", "check_against_measurements": "This method missed its check: for six elements, differences between mean shifts were 0.32 V off, where 0.25 was allowed and predicting no change gives 0.44. That supports a large change's direction, and not its size. The other quantities are unchecked. No measured shift was compared for Sn. Measured with Ti alone, in other stacks: about +0.25 V for 1 nm of its oxide (Maeng et al., Applied Physics Letters 96, 082905, 2010).", "limits": "There is no silicon channel, gate metal or fixed charge, and the layer was put at the interface by hand. The potentials have no explicit long-range electrostatics. PET-MAD's energies favour large dipoles more than r²SCAN's do, so it probably exaggerates differences between layers. The slab's free faces can set its gap. The melt's height is fixed by an assumed volume for each oxide, which the added thickness mostly repeats.", "note": "This is one small glass. Its step scatters from glass to glass by 0.6 to 1.2 V, depending on the layer, so only the mean of many is a prediction. A state's shares are as the DFT code divides it among the atoms, and another division would give other shares.", "zero_of_the_shifts": "The blank only adds HfO₂ to HfO₂, which should shift nothing, yet its vacuum step lies 0.26 ± 0.05 V from that of the stack with no layer, for an unknown cause. So the zero of these shifts is unsure by about that much, and those from the blank were mostly more negative than the measured ones. This layer's mean shift is negative from the blank and positive from the stack with no layer, so the calculation doesn't show which way it moves a threshold.", "threshold_shift_of_all_cells_V": {"mean": -0.177, "standard_error": 0.064, "cells": 120, "mean_from_the_stack_with_no_layer": 0.059}, "r2SCAN": {"vacuum_step_hafnia_less_silica_eV": -1.603, "slab_gap_eV": 3.084, "highest_filled_state_shares": {"O": 0.96, "Si": 0.0, "Hf": 0.04, "Sn": 0.0, "Ti": 0.0}, "lowest_empty_state_shares": {"O": 0.43, "Si": 0.01, "Hf": 0.04, "Sn": 0.2, "Ti": 0.32}, "threshold_shift_V": -0.041, "largest_force_left_eV_per_angstrom": 0.163, "dopants": {"Sn": {"effective_coordination_number": 4.64, "oxygen_bond_angstrom": 2.01, "share_of_its_oxygens_on_Si": 0.33, "share_of_its_oxygens_on_Hf": 0.54}, "Ti": {"effective_coordination_number": 4.98, "oxygen_bond_angstrom": 1.909, "share_of_its_oxygens_on_Si": 0.3, "share_of_its_oxygens_on_Hf": 0.5}}, "Si_O_Si_bridges": 43, "oxygens_on_one_Si": 10, "O_O_bonds": 0}, "structure_from_the_learned_potentials": {"cell_angstrom": [10.5, 10.5, 29.0], "elements": "O O O O O O Si Si Si O O O Si O Si Si Si Si O O O O O Si O O O Si O O Si O O O Si O O O Si O O Si O O O O O Si Si O Si O O O O O Si O O Si O Si O Si Si Si O O Si O O O O Hf Hf O Hf Hf O O Hf O O O Hf O O O O O O O Hf O Hf O O O O O Hf Hf O O O Hf Hf Hf O Hf O Hf O O O Hf O Hf O O O O O Hf O O O O O Hf O O Hf O Hf O O O Hf O O Hf Hf O Sn O O O O Sn Sn O O O O Sn O O O O O O O Ti Sn Ti O Sn", "tags": "110011000000110100011000011101011011011011000001000010111000010101010111122221121222212121222121212221222112111121121212212111122212111111112212111111111111111111111111", "positions_angstrom": [[2.532, 6.497, 13.058], [3.124, 5.079, 10.467], [2.245, 6.961, 5.895], [9.739, 0.756, 5.108], [7.233, 1.777, 11.884], [6.428, 10.079, 13.119], [4.377, 3.445, 6.676], [8.325, 4.834, 6.457], [2.793, 5.748, 6.824], [3.972, 4.904, 6.044], [1.731, 2.239, 8.747], [9.006, 8.667, 5.436], [3.603, 7.439, 12.259], [7.045, 8.004, 15.178], [6.05, 4.673, 8.685], [5.971, 0.756, 12.09], [5.438, 9.182, 6.513], [8.047, 7.608, 6.233], [8.058, 1.578, 6.879], [3.685, 2.617, 10.545], [3.557, 7.545, 10.629], [2.16, 9.079, 7.646], [0.265, 2.458, 6.685], [9.608, 6.411, 8.468], [4.755, 3.789, 8.237], [7.179, 4.142, 9.725], [5.102, 6.949, 12.662], [0.311, 0.121, 11.032], [3.973, 8.956, 5.838], [0.347, 6.831, 14.922], [6.451, 1.424, 6.757], [9.643, 1.273, 10.931], [5.155, 4.395, 11.986], [10.213, 9.863, 7.316], [8.77, 2.217, 11.921], [9.28, 2.131, 13.53], [1.187, 9.284, 5.238], [5.441, 5.991, 9.416], [6.012, 5.593, 12.678], [9.506, 5.06, 7.57], [9.251, 5.937, 9.978], [3.673, 3.929, 11.492], [5.422, 9.258, 8.156], [1.712, 4.614, 7.295], [3.032, 2.526, 6.563], [6.487, 8.022, 6.106], [5.645, 2.652, 6.045], [3.85, 6.284, 9.646], [9.346, 2.083, 6.019], [3.34, 6.514, 8.136], [2.411, 8.58, 6.11], [6.914, 4.845, 7.304], [8.993, 3.773, 11.528], [8.411, 7.38, 7.842], [0.406, 9.564, 9.774], [10.495, 9.93, 12.473], [2.69, 1.557, 9.865], [0.404, 7.352, 8.239], [8.251, 6.157, 5.52], [1.647, 2.975, 7.318], [6.047, 0.08, 5.953], [3.049, 9.306, 14.346], [5.942, 1.275, 8.29], [8.188, 4.941, 10.729], [10.173, 9.781, 5.695], [5.178, 0.088, 9.106], [8.738, 3.546, 5.535], [3.595, 0.424, 9.161], [0.667, 8.96, 8.26], [7.354, 5.825, 11.785], [1.742, 0.912, 11.02], [5.708, 0.038, 10.634], [7.301, 4.264, 18.409], [2.166, 4.333, 22.359], [9.163, 4.327, 22.365], [0.414, 0.192, 22.068], [0.42, 6.917, 23.46], [8.966, 0.48, 17.673], [5.782, 6.787, 19.956], [7.417, 5.442, 22.08], [7.462, 2.714, 19.691], [7.417, 0.193, 22.074], [5.669, 5.773, 23.892], [0.399, 2.914, 21.876], [3.916, 1.664, 23.46], [9.167, 6.778, 19.982], [2.164, 0.524, 23.877], [5.243, 6.084, 16.723], [5.663, 2.961, 23.845], [5.56, 4.034, 20.276], [2.174, 8.217, 23.824], [3.933, 8.166, 21.872], [0.41, 1.665, 23.459], [2.198, 9.021, 20.013], [3.924, 6.919, 23.46], [2.596, 5.905, 16.109], [9.17, 8.214, 23.837], [2.27, 8.649, 17.226], [2.17, 5.777, 23.883], [2.158, 2.964, 23.826], [5.67, 9.579, 22.356], [0.154, 8.227, 19.718], [9.166, 0.519, 23.885], [3.919, 0.193, 22.066], [5.674, 8.215, 23.835], [2.313, 3.776, 16.942], [7.037, 6.223, 15.845], [5.669, 4.328, 22.368], [3.553, 6.52, 18.654], [3.86, 2.531, 19.826], [5.73, 1.578, 19.892], [7.486, 8.01, 19.646], [5.661, 0.518, 23.883], [9.13, 9.304, 20.285], [2.224, 3.963, 20.279], [7.413, 1.665, 23.467], [5.742, 9.358, 20.178], [9.165, 9.578, 22.358], [10.406, 7.185, 17.912], [9.172, 5.771, 23.889], [3.924, 2.914, 21.879], [3.893, 0.794, 18.424], [3.921, 5.441, 22.075], [4.158, 8.059, 19.804], [9.411, 1.656, 19.288], [7.55, 6.706, 17.925], [7.304, 1.568, 18.002], [9.157, 2.962, 23.843], [7.412, 2.912, 21.882], [2.168, 9.583, 22.352], [9.216, 4.084, 20.16], [0.416, 5.44, 22.074], [5.475, 5.258, 18.656], [2.026, 1.398, 20.134], [0.561, 2.932, 19.669], [1.514, 2.087, 17.777], [0.214, 9.859, 18.276], [8.688, 4.884, 16.103], [5.831, 0.125, 18.315], [1.351, 1.589, 14.26], [0.414, 8.164, 21.874], [7.422, 6.919, 23.467], [9.151, 5.39, 18.449], [7.423, 8.163, 21.877], [2.046, 0.158, 18.515], [9.628, 9.663, 15.796], [0.907, 4.12, 15.148], [3.298, 8.951, 12.783], [7.638, 9.487, 18.239], [5.833, 9.521, 14.882], [3.244, 2.034, 13.918], [4.757, 1.613, 12.697], [4.078, 8.281, 15.167], [3.44, 3.041, 15.588], [6.046, 0.226, 16.332], [10.459, 0.265, 14.29], [3.96, 3.83, 18.208], [6.489, 5.263, 14.183], [3.804, 0.184, 14.689], [9.552, 1.634, 16.08], [1.493, 9.296, 14.765], [0.383, 4.333, 18.095], [4.734, 8.687, 17.922], [1.684, 5.746, 14.532], [0.486, 8.26, 16.324], [3.74, 7.377, 16.969], [2.755, 3.665, 12.805], [9.596, 3.364, 15.204]]}, "structure_after_r2SCAN": {"cell_angstrom": [10.5, 10.5, 29.0], "elements": "O O O O O O Si Si Si O O O Si O Si Si Si Si O O O O O Si O O O Si O O Si O O O Si O O O Si O O Si O O O O O Si Si O Si O O O O O Si O O Si O Si O Si Si Si O O Si O O O O Hf Hf O Hf Hf O O Hf O O O Hf O O O O O O O Hf O Hf O O O O O Hf Hf O O O Hf Hf Hf O Hf O Hf O O O Hf O Hf O O O O O Hf O O O O O Hf O O Hf O Hf O O O Hf O O Hf Hf O Sn O O O O Sn Sn O O O O Sn O O O O O O O Ti Sn Ti O Sn", "tags": "110011000000110100011000011101011011011011000001000010111000010101010111122221121222212121222121212221222112111121121212212111122212111111112212111111111111111111111111", "positions_angstrom": [[3.031, 6.463, 12.992], [3.121, 5.146, 10.432], [2.245, 6.961, 5.895], [9.739, 0.756, 5.108], [7.289, 1.766, 11.782], [6.736, 9.978, 12.961], [4.377, 3.445, 6.676], [8.325, 4.834, 6.457], [2.793, 5.748, 6.824], [3.972, 4.904, 6.044], [1.731, 2.239, 8.747], [9.006, 8.667, 5.436], [4.016, 7.482, 12.211], [7.744, 7.482, 14.777], [6.05, 4.673, 8.685], [6.124, 0.648, 12.006], [5.438, 9.182, 6.513], [8.047, 7.608, 6.233], [8.058, 1.578, 6.879], [3.609, 2.665, 10.604], [3.804, 7.594, 10.606], [2.16, 9.079, 7.646], [0.265, 2.458, 6.685], [9.608, 6.411, 8.468], [4.755, 3.789, 8.237], [7.196, 4.097, 9.68], [5.526, 6.977, 12.606], [0.381, 0.015, 11.023], [3.973, 8.956, 5.838], [0.831, 6.402, 14.656], [6.451, 1.424, 6.757], [9.645, 1.051, 10.883], [5.179, 4.44, 11.897], [10.213, 9.863, 7.316], [8.855, 2.11, 11.818], [9.378, 2.047, 13.368], [1.187, 9.284, 5.238], [5.485, 5.998, 9.401], [6.206, 5.474, 12.62], [9.506, 5.06, 7.57], [9.319, 5.899, 9.962], [3.673, 4.02, 11.466], [5.422, 9.258, 8.156], [1.712, 4.614, 7.295], [3.032, 2.526, 6.563], [6.487, 8.022, 6.106], [5.645, 2.652, 6.045], [3.906, 6.319, 9.618], [9.346, 2.083, 6.019], [3.34, 6.514, 8.136], [2.411, 8.58, 6.11], [6.914, 4.845, 7.304], [9.173, 3.605, 11.278], [8.411, 7.38, 7.842], [0.468, 9.486, 9.774], [10.666, 9.717, 12.424], [2.688, 1.57, 9.874], [0.404, 7.352, 8.239], [8.251, 6.157, 5.52], [1.647, 2.975, 7.318], [6.047, 0.08, 5.953], [3.529, 9.232, 14.34], [5.942, 1.275, 8.29], [8.31, 4.806, 10.633], [10.173, 9.781, 5.695], [5.204, 0.078, 9.098], [8.738, 3.546, 5.535], [3.635, 0.456, 9.205], [0.667, 8.96, 8.26], [7.557, 5.647, 11.766], [1.763, 0.876, 11.013], [5.819, -0.07, 10.574], [7.863, 3.806, 18.115], [2.781, 3.754, 22.072], [9.778, 3.748, 22.078], [1.03, -0.387, 21.781], [1.035, 6.338, 23.174], [9.51, -0.063, 17.446], [6.375, 6.259, 19.637], [8.033, 4.863, 21.794], [8.028, 2.22, 19.395], [8.033, -0.386, 21.788], [6.284, 5.194, 23.605], [1.014, 2.334, 21.59], [4.531, 1.085, 23.174], [9.767, 6.251, 19.719], [2.78, -0.055, 23.591], [5.866, 5.736, 16.522], [6.278, 2.382, 23.558], [6.181, 3.489, 19.992], [2.79, 7.638, 23.537], [4.548, 7.587, 21.585], [1.026, 1.086, 23.173], [2.808, 8.498, 19.749], [4.539, 6.34, 23.173], [3.161, 5.639, 15.826], [9.785, 7.635, 23.551], [2.84, 8.241, 16.954], [2.785, 5.198, 23.597], [2.773, 2.384, 23.54], [6.285, 9.0, 22.069], [0.773, 7.705, 19.452], [9.781, -0.06, 23.598], [4.534, -0.386, 21.779], [6.289, 7.636, 23.548], [2.812, 3.462, 16.831], [7.66, 5.737, 15.595], [6.284, 3.749, 22.081], [4.093, 6.039, 18.356], [4.448, 1.982, 19.541], [6.323, 1.041, 19.616], [8.084, 7.483, 19.371], [6.276, -0.061, 23.596], [9.739, 8.768, 19.992], [2.826, 3.415, 19.978], [8.029, 1.086, 23.18], [6.343, 8.82, 19.909], [9.78, 8.999, 22.071], [11.076, 6.642, 17.67], [9.788, 5.192, 23.602], [4.539, 2.335, 21.592], [4.48, 0.32, 18.119], [4.536, 4.862, 21.789], [4.748, 7.54, 19.532], [9.986, 1.133, 19.028], [8.235, 6.283, 17.606], [7.881, 1.076, 17.714], [9.772, 2.383, 23.556], [8.027, 2.333, 21.595], [2.783, 9.004, 22.065], [9.78, 3.545, 19.887], [1.031, 4.86, 21.788], [6.017, 4.724, 18.382], [2.606, 0.843, 19.828], [1.132, 2.372, 19.414], [2.121, 1.643, 17.499], [0.801, 9.364, 18.025], [9.23, 4.371, 15.812], [6.399, -0.385, 18.025], [1.46, 1.464, 13.967], [1.029, 7.585, 21.588], [8.037, 6.34, 23.18], [9.727, 4.896, 18.19], [8.039, 7.584, 21.59], [2.644, -0.35, 18.177], [10.085, 9.11, 15.673], [1.446, 3.814, 15.17], [3.786, 8.995, 12.752], [8.198, 8.983, 18.002], [6.51, 8.956, 14.571], [3.418, 1.895, 13.826], [4.847, 1.427, 12.582], [4.626, 8.157, 15.004], [3.931, 2.922, 15.369], [6.664, -0.346, 16.035], [10.876, -0.154, 14.26], [4.564, 3.326, 17.965], [6.651, 4.956, 14.068], [3.887, 0.186, 14.823], [10.07, 1.109, 15.795], [1.934, 8.982, 14.609], [0.956, 3.855, 17.906], [5.3, 8.234, 17.689], [2.233, 5.363, 14.265], [1.04, 7.766, 16.095], [4.336, 6.938, 16.692], [2.834, 3.756, 12.856], [10.247, 2.891, 14.925]]}, "run_times": ["melt and quench of 2 cells with the learned potential PET-MAD, 64 runs (168 atoms): 2,033 to 5,583 s each on 4 vCPUs (AMD EPYC, Intel Xeon).", "r²SCAN relaxation, 127 runs (168 atoms): 109 to 1,089 s each on 16 vCPUs (AMD EPYC, Intel Xeon).", "HSE06 single point, 3 runs (168 atoms): 490 to 1,494 s each on 16 vCPUs (AMD EPYC, Intel Xeon)."]}